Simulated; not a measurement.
{"material": "amorphous Al₀.₇Si₀.₃O₁.₂N₀.₃ on 4H-SiC", "family": "amorphous insulators on GaN and silicon carbide", "design": {"channel": "4H-SiC", "host": "Al", "guest": "Si", "share": 0.3, "nitrogen": 0.2}, "what": "one periodic stack of amorphous Al₀.₇Si₀.₃O₁.₂N₀.₃ and 4H-SiC(0001), with two interfaces", "formula": "Al32C120H24N16O64Si134", "method": "Quenched from the melt with the learned potential PET-MAD, and partly relaxed in r²SCAN with the channel's inner planes held. The barriers use this stack's line-up, HSE06 edges for the channel, and dielectric-dependent PBE0 edges for the vibrating glass. The channel is two mirrored halves, whose backs are capped with hydrogen and face each other across a gap.", "check_against_measurements": {"summary": "Barriers for holes were compared with 18 photoemission values from three groups, mostly of simple oxides on GaN. A change of insulator within one group's values was 0.63 eV off, against 1.03 eV for predicting no change, but among the metal oxides alone it was hardly better than predicting no change. Barriers for electrons failed the same check (1.6 eV off, no better than no change), and oxynitrides, the interface's own dipole and the other properties are unchecked.", "properties": {"barrier for holes": {"bar": "missed, with an error in a change of 0.63 eV, where 0.5 was allowed and predicting no change gives 1.03", "least_change_taken_as_resolved": "0.65 eV"}}, "failed": {"barrier for electrons": "an error in a change of 1.63 eV, against a bar of 0.50 and 1.60 for predicting no change"}}, "known_limit": "Against 12 measured cases on GaN and SiC, ten of this method's conduction edges were within about 0.8 eV, as often high as low. MgO's was about 3 eV too low, and that of an oxide of Al and Ti 1.5 eV too high. So a change in the barrier for electrons between insulators was no better than predicting none.", "caveats": ["By our own rule, a cell is partly crystallised if its cations' strongest Bragg peak is over half a perfect crystal's. Glassy ones have 0.15 to 0.4 of it, and some lie between.", "The hybrid's gaps of these glasses can miss those of real films by about 2 eV either way. Silica's is 9.9 eV against a measured 8.9 (Afanas'ev and Stesmans, 2000), and MgO's barriers on GaN are 2.3 eV for holes and 0.1 for electrons, against a measured 1.2 and 2.8 (Supardan and colleagues, 2019)."], "against_photoemission": "This very pair wasn't compared. In the check's Al₂O₃ on 4H-SiC, the insulator's conduction edge over the channel's valence edge is 0.82 eV below one group's measured value, and the barrier for holes is 0.71 eV above one group's measured value. Nitrogen moves the valence edge, and this design may miss by another amount.", "quench_ps": 13.8, "partly_crystallised": false, "strongest_bragg_peak_of_the_cations": 0.268, "barriers_ev": {"electrons": 1.393, "holes": 1.937}, "r2scan_gap_at_one_k_point_ev": 2.969, "largest_force_left_ev_angstrom": 0.118, "structure_from_learned_potential": {"lattice_angstrom": [[9.228, 5.328, 0.0], [-9.228, 5.328, 0.0], [0.0, 0.0, 44.892]], "sites_fractional": [["Si", 0.0003, 0.5, 0.608], ["Si", 0.1679, 0.8348, 0.6103], ["Si", 0.9974, 0.0026, 0.6132], ["Si", 0.1718, 0.3348, 0.6107], ["Si", 0.3292, 0.667, 0.6109], ["Si", 0.3335, 0.1696, 0.6108], ["Si", 0.5033, 0.5005, 0.6092], ["Si", 0.6573, 0.826, 0.6129], ["Si", 0.5046, 0.0056, 0.611], ["Si", 0.669, 0.3425, 0.611], ["Si", 0.8369, 0.6701, 0.6097], ["Si", 0.8393, 0.1737, 0.6081], ["C", 0.1667, 0.6687, 0.5959], ["C", 0.3358, 0.0023, 0.5977], ["C", 0.1647, 0.1651, 0.5967], ["C", 0.337, 0.5043, 0.5969], ["C", 0.497, 0.8347, 0.5976], ["C", 0.5003, 0.3341, 0.5957], ["C", 0.6678, 0.6684, 0.5963], ["C", 0.8285, 0.9977, 0.5986], ["C", 0.6691, 0.1721, 0.5967], ["C", 0.8354, 0.503, 0.5954], ["C", 0.003, 0.8391, 0.5975], ["C", 0.0058, 0.3359, 0.595], ["Si", 0.1669, 0.6672, 0.554], ["Si", 0.3338, 0.0005, 0.5548], ["Si", 0.1657, 0.1658, 0.5548], ["Si", 0.334, 0.5008, 0.5545], ["Si", 0.4995, 0.8335, 0.5548], ["Si", 0.5, 0.3334, 0.5542], ["Si", 0.6666, 0.667, 0.5544], ["Si", 0.8324, 0.9988, 0.5552], ["Si", 0.6667, 0.1678, 0.5544], ["Si", 0.8332, 0.5002, 0.554], ["Si", 0.0007, 0.835, 0.5548], ["Si", 0.0012, 0.3335, 0.5536], ["C", 0.1667, 0.5, 0.5405], ["C", 0.3333, 0.8333, 0.5405], ["C", 0.1667, 1.0, 0.5405], ["C", 0.3333, 0.3333, 0.5405], ["C", 0.5, 0.6667, 0.5405], ["C", 0.5, 0.1667, 0.5405], ["C", 0.6667, 0.5, 0.5405], ["C", 0.8333, 0.8333, 0.5405], ["C", 0.6667, 1.0, 0.5405], ["C", 0.8333, 0.3333, 0.5405], ["C", 0.0, 0.6667, 0.5405], ["C", 0.0, 0.1667, 0.5405], ["Si", 0.1667, 0.5, 0.4983], ["Si", 0.3333, 0.8333, 0.4983], ["Si", 0.1667, 1.0, 0.4983], ["Si", 0.3333, 0.3333, 0.4983], ["Si", 0.5, 0.6667, 0.4983], ["Si", 0.5, 0.1667, 0.4983], ["Si", 0.6667, 0.5, 0.4983], ["Si", 0.8333, 0.8333, 0.4983], ["Si", 0.6667, 1.0, 0.4983], ["Si", 0.8333, 0.3333, 0.4983], ["Si", 0.0, 0.6667, 0.4983], ["Si", 0.0, 0.1667, 0.4983], ["C", 0.1667, 0.6667, 0.4842], ["C", 0.3333, 0.0, 0.4842], ["C", 0.1667, 0.1667, 0.4842], ["C", 0.3333, 0.5, 0.4842], ["C", 0.5, 0.8333, 0.4842], ["C", 0.5, 0.3333, 0.4842], ["C", 0.6667, 0.6667, 0.4842], ["C", 0.8333, 0.0, 0.4842], ["C", 0.6667, 0.1667, 0.4842], ["C", 0.8333, 0.5, 0.4842], ["C", 0.0, 0.8333, 0.4842], ["C", 0.0, 0.3333, 0.4842], ["Si", 0.1667, 0.6667, 0.4422], ["Si", 0.3333, 0.0, 0.4422], ["Si", 0.1667, 0.1667, 0.4422], ["Si", 0.3333, 0.5, 0.4422], ["Si", 0.5, 0.8333, 0.4422], ["Si", 0.5, 0.3333, 0.4422], ["Si", 0.6667, 0.6667, 0.4422], ["Si", 0.8333, 0.0, 0.4422], ["Si", 0.6667, 0.1667, 0.4422], ["Si", 0.8333, 0.5, 0.4422], ["Si", 0.0, 0.8333, 0.4422], ["Si", 0.0, 0.3333, 0.4422], ["C", 1.0, 0.5, 0.4283], ["C", 0.1667, 0.8333, 0.4283], ["C", 0.0, 0.0, 0.4283], ["C", 0.1667, 0.3333, 0.4283], ["C", 0.3333, 0.6667, 0.4283], ["C", 0.3333, 0.1667, 0.4283], ["C", 0.5, 0.5, 0.4283], ["C", 0.6667, 0.8333, 0.4283], ["C", 0.5, 1.0, 0.4283], ["C", 0.6667, 0.3333, 0.4283], ["C", 0.8333, 0.6667, 0.4283], ["C", 0.8333, 0.1667, 0.4283], ["Si", 1.0, 0.5, 0.3861], ["Si", 0.1667, 0.8333, 0.3861], ["Si", 0.0, 0.0, 0.3861], ["Si", 0.1667, 0.3333, 0.3861], ["Si", 0.3333, 0.6667, 0.3861], ["Si", 0.3333, 0.1667, 0.3861], ["Si", 0.5, 0.5, 0.3861], ["Si", 0.6667, 0.8333, 0.3861], ["Si", 0.5, 1.0, 0.3861], ["Si", 0.6667, 0.3333, 0.3861], ["Si", 0.8333, 0.6667, 0.3861], ["Si", 0.8333, 0.1667, 0.3861], ["C", 0.1667, 0.6667, 0.372], ["C", 0.3333, 0.0, 0.372], ["C", 0.1667, 0.1667, 0.372], ["C", 0.3333, 0.5, 0.372], ["C", 0.5, 0.8333, 0.372], ["C", 0.5, 0.3333, 0.372], ["C", 0.6667, 0.6667, 0.372], ["C", 0.8333, 0.0, 0.372], ["C", 0.6667, 0.1667, 0.372], ["C", 0.8333, 0.5, 0.372], ["C", 0.0, 0.8333, 0.372], ["C", 0.0, 0.3333, 0.372], ["H", 0.1667, 0.6667, 0.3482], ["H", 0.3333, 0.0, 0.3482], ["H", 0.1667, 0.1667, 0.3482], ["H", 0.3333, 0.5, 0.3482], ["H", 0.5, 0.8333, 0.3482], ["H", 0.5, 0.3333, 0.3482], ["H", 0.6667, 0.6667, 0.3482], ["H", 0.8333, 0.0, 0.3482], ["H", 0.6667, 0.1667, 0.3482], ["H", 0.8333, 0.5, 0.3482], ["H", 0.0, 0.8333, 0.3482], ["H", 0.0, 0.3333, 0.3482], ["Si", 0.9957, 0.4982, 0.9987], ["Si", 0.1645, 0.8347, 0.0011], ["Si", 0.9924, 0.9978, 0.0011], ["Si", 0.1588, 0.3291, 0.9968], ["Si", 0.3278, 0.6698, 0.9987], ["Si", 0.3296, 0.1718, 0.9989], ["Si", 0.4975, 0.5044, 0.0006], ["Si", 0.6646, 0.8337, 0.9986], ["Si", 0.4985, 0.0028, 0.0013], ["Si", 0.6663, 0.3338, 0.001], ["Si", 0.8355, 0.6666, 0.0006], ["Si", 0.8258, 0.1648, 0.0007], ["C", 0.1611, 0.6657, 0.0139], ["C", 0.3312, 0.0034, 0.0134], ["C", 0.1613, 0.1664, 0.0132], ["C", 0.3254, 0.499, 0.0126], ["C", 0.4983, 0.8335, 0.0131], ["C", 0.498, 0.3353, 0.0135], ["C", 0.6686, 0.67, 0.0135], ["C", 0.8281, 0.0, 0.014], ["C", 0.6639, 0.1669, 0.0156], ["C", 0.8327, 0.5005, 0.0143], ["C", 0.9983, 0.8347, 0.0145], ["C", 0.9959, 0.3319, 0.0126], ["Si", 0.1655, 0.666, 0.0559], ["Si", 0.3331, 0.001, 0.056], ["Si", 0.166, 0.1673, 0.0557], ["Si", 0.3309, 0.4993, 0.0553], ["Si", 0.4999, 0.833, 0.0557], ["Si", 0.4994, 0.3335, 0.0558], ["Si", 0.6672, 0.6676, 0.0559], ["Si", 0.8321, 0.9999, 0.0562], ["Si", 0.6665, 0.1667, 0.0569], ["Si", 0.8336, 0.5002, 0.0563], ["Si", 0.9997, 0.8334, 0.0565], ["Si", 0.9999, 0.3334, 0.0555], ["C", 0.1667, 0.5, 0.07], ["C", 0.3333, 0.8333, 0.07], ["C", 0.1667, 1.0, 0.07], ["C", 0.3333, 0.3333, 0.07], ["C", 0.5, 0.6667, 0.07], ["C", 0.5, 0.1667, 0.07], ["C", 0.6667, 0.5, 0.07], ["C", 0.8333, 0.8333, 0.07], ["C", 0.6667, 1.0, 0.07], ["C", 0.8333, 0.3333, 0.07], ["C", 0.0, 0.6667, 0.07], ["C", 0.0, 0.1667, 0.07], ["Si", 0.1667, 0.5, 0.1122], ["Si", 0.3333, 0.8333, 0.1122], ["Si", 0.1667, 1.0, 0.1122], ["Si", 0.3333, 0.3333, 0.1122], ["Si", 0.5, 0.6667, 0.1122], ["Si", 0.5, 0.1667, 0.1122], ["Si", 0.6667, 0.5, 0.1122], ["Si", 0.8333, 0.8333, 0.1122], ["Si", 0.6667, 1.0, 0.1122], ["Si", 0.8333, 0.3333, 0.1122], ["Si", 0.0, 0.6667, 0.1122], ["Si", 0.0, 0.1667, 0.1122], ["C", 0.1667, 0.6667, 0.1262], ["C", 0.3333, 0.0, 0.1262], ["C", 0.1667, 0.1667, 0.1262], ["C", 0.3333, 0.5, 0.1262], ["C", 0.5, 0.8333, 0.1262], ["C", 0.5, 0.3333, 0.1262], ["C", 0.6667, 0.6667, 0.1262], ["C", 0.8333, 0.0, 0.1262], ["C", 0.6667, 0.1667, 0.1262], ["C", 0.8333, 0.5, 0.1262], ["C", 0.0, 0.8333, 0.1262], ["C", 0.0, 0.3333, 0.1262], ["Si", 0.1667, 0.6667, 0.1683], ["Si", 0.3333, 0.0, 0.1683], ["Si", 0.1667, 0.1667, 0.1683], ["Si", 0.3333, 0.5, 0.1683], ["Si", 0.5, 0.8333, 0.1683], ["Si", 0.5, 0.3333, 0.1683], ["Si", 0.6667, 0.6667, 0.1683], ["Si", 0.8333, 0.0, 0.1683], ["Si", 0.6667, 0.1667, 0.1683], ["Si", 0.8333, 0.5, 0.1683], ["Si", 0.0, 0.8333, 0.1683], ["Si", 0.0, 0.3333, 0.1683], ["C", 1.0, 0.5, 0.1822], ["C", 0.1667, 0.8333, 0.1822], ["C", 0.0, 0.0, 0.1822], ["C", 0.1667, 0.3333, 0.1822], ["C", 0.3333, 0.6667, 0.1822], ["C", 0.3333, 0.1667, 0.1822], ["C", 0.5, 0.5, 0.1822], ["C", 0.6667, 0.8333, 0.1822], ["C", 0.5, 1.0, 0.1822], ["C", 0.6667, 0.3333, 0.1822], ["C", 0.8333, 0.6667, 0.1822], ["C", 0.8333, 0.1667, 0.1822], ["Si", 1.0, 0.5, 0.2243], ["Si", 0.1667, 0.8333, 0.2243], ["Si", 0.0, 0.0, 0.2243], ["Si", 0.1667, 0.3333, 0.2243], ["Si", 0.3333, 0.6667, 0.2243], ["Si", 0.3333, 0.1667, 0.2243], ["Si", 0.5, 0.5, 0.2243], ["Si", 0.6667, 0.8333, 0.2243], ["Si", 0.5, 1.0, 0.2243], ["Si", 0.6667, 0.3333, 0.2243], ["Si", 0.8333, 0.6667, 0.2243], ["Si", 0.8333, 0.1667, 0.2243], ["C", 0.1667, 0.6667, 0.2384], ["C", 0.3333, 0.0, 0.2384], ["C", 0.1667, 0.1667, 0.2384], ["C", 0.3333, 0.5, 0.2384], ["C", 0.5, 0.8333, 0.2384], ["C", 0.5, 0.3333, 0.2384], ["C", 0.6667, 0.6667, 0.2384], ["C", 0.8333, 0.0, 0.2384], ["C", 0.6667, 0.1667, 0.2384], ["C", 0.8333, 0.5, 0.2384], ["C", 0.0, 0.8333, 0.2384], ["C", 0.0, 0.3333, 0.2384], ["H", 0.1667, 0.6667, 0.2622], ["H", 0.3333, 0.0, 0.2622], ["H", 0.1667, 0.1667, 0.2622], ["H", 0.3333, 0.5, 0.2622], ["H", 0.5, 0.8333, 0.2622], ["H", 0.5, 0.3333, 0.2622], ["H", 0.6667, 0.6667, 0.2622], ["H", 0.8333, 0.0, 0.2622], ["H", 0.6667, 0.1667, 0.2622], ["H", 0.8333, 0.5, 0.2622], ["H", 0.0, 0.8333, 0.2622], ["H", 0.0, 0.3333, 0.2622], ["O", 0.0896, 0.3753, 0.8524], ["Si", 0.516, 0.1811, 0.7764], ["O", 0.3028, 0.8413, 0.7488], ["N", 0.4017, 0.8616, 0.9081], ["N", 0.6342, 0.1602, 0.9121], ["Al", 0.5039, 0.5244, 0.9283], ["N", 0.6431, 0.4838, 0.9165], ["Al", 0.2587, 0.7805, 0.9374], ["N", 0.1238, 0.0224, 0.7003], ["O", 0.9029, 0.5682, 0.9066], ["Al", 0.0746, 0.4048, 0.7297], ["O", 0.3614, 0.5849, 0.8629], ["O", 0.988, 0.4879, 0.9615], ["N", 0.8202, 0.9362, 0.7069], ["Al", 0.3396, 0.3354, 0.6638], ["Al", 0.5025, 0.3908, 0.8276], ["Al", 0.4935, 0.8868, 0.7567], ["N", 0.137, 0.307, 0.9569], ["O", 0.4996, 0.7404, 0.769], ["Al", 0.3061, 0.1292, 0.718], ["O", 0.0698, 0.6882, 0.8581], ["N", 0.5278, 0.2521, 0.81], ["Si", 0.9151, 0.8119, 0.7734], ["Si", 0.7451, 0.7135, 0.8274], ["O", 0.4715, 0.0078, 0.7844], ["N", 0.1817, 0.3383, 0.6483], ["Al", 0.6007, 0.2104, 0.8435], ["Si", 0.3761, 0.4419, 0.7228], ["Al", 0.6973, 0.2049, 0.6592], ["O", 0.9485, 0.3919, 0.799], ["Al", 0.1855, 0.9133, 0.6813], ["O", 0.3173, 0.6894, 0.9632], ["Si", 0.6994, 0.8366, 0.9263], ["O", 0.3745, 0.1421, 0.7545], ["Al", 0.5596, 0.6225, 0.7754], ["O", 0.1874, 0.9962, 0.8038], ["O", 0.9051, 0.7536, 0.8085], ["N", 0.6766, 0.3541, 0.6495], ["O", 0.9689, 0.1808, 0.692], ["O", 0.701, 0.5997, 0.6984], ["O", 0.1251, 0.7365, 0.698], ["O", 0.4067, 0.5473, 0.6944], ["O", 0.4912, 0.4873, 0.7488], ["O", 0.8528, 0.2075, 0.6448], ["O", 0.3139, 0.6677, 0.6488], ["O", 0.3063, 0.3289, 0.8335], ["Si", 0.7955, 0.0835, 0.7178], ["Al", 0.1016, 0.8304, 0.8324], ["Al", 0.7896, 0.4943, 0.9417], ["O", 0.2474, 0.5239, 0.8075], ["Si", 0.9808, 0.0299, 0.6864], ["N", 0.1425, 0.9905, 0.8582], ["Si", 0.1743, 0.0055, 0.8947], ["O", 0.3329, 0.1805, 0.6467], ["Al", 0.8182, 0.2545, 0.7726], ["O", 0.5587, 0.3389, 0.8622], ["O", 0.1659, 0.7489, 0.8028], ["O", 0.9685, 0.9777, 0.9645], ["O", 0.5077, 0.486, 0.6467], ["O", 0.159, 0.8381, 0.9643], ["O", 0.7546, 0.7168, 0.7575], ["O", 0.6714, 0.2651, 0.7603], ["Al", 0.4688, 0.7038, 0.673], ["Al", 0.9628, 0.1241, 0.9345], ["O", 0.2166, 0.3779, 0.7362], ["O", 0.8315, 0.6638, 0.6453], ["Al", 0.1204, 0.5645, 0.7934], ["O", 0.7843, 0.003, 0.9124], ["N", 0.3557, 0.3627, 0.9124], ["O", 0.5137, 0.0263, 0.9648], ["O", 0.0141, 0.4953, 0.6444], ["Al", 0.7926, 0.1755, 0.893], ["O", 0.9542, 0.2728, 0.9137], ["Si", 0.2533, 0.4609, 0.84], ["O", 0.366, 0.1057, 0.901], ["Si", 0.8666, 0.0161, 0.8045], ["O", 0.8019, 0.15, 0.9632], ["N", 0.6848, 0.3263, 0.9634], ["O", 0.3197, 0.1886, 0.9628], ["Si", 0.072, 0.6722, 0.8935], ["N", 0.1108, 0.0906, 0.9182], ["O", 0.5032, 0.0422, 0.86], ["Al", 0.7477, 0.7492, 0.7185], ["O", 0.9802, 0.9982, 0.6499], ["O", 0.0879, 0.5513, 0.7526], ["O", 0.3728, 0.3057, 0.7025], ["O", 0.0096, 0.1341, 0.8235], ["O", 0.8226, 0.788, 0.9192], ["O", 0.8621, 0.6655, 0.9636], ["Al", 0.1765, 0.1253, 0.8297], ["O", 0.6676, 0.0108, 0.7431], ["Al", 0.7789, 0.6314, 0.895], ["Al", 0.5024, 0.9875, 0.6883], ["Si", 0.6558, 0.1661, 0.9497], ["O", 0.5441, 0.7013, 0.9125], ["O", 0.9295, 0.9718, 0.7759], ["O", 0.7815, 0.6913, 0.8603], ["Si", 0.2425, 0.2426, 0.9371], ["O", 0.4993, 0.5268, 0.9658], ["O", 0.0326, 0.7979, 0.7539], ["O", 0.8008, 0.1233, 0.7997], ["Al", 0.1409, 0.6304, 0.669], ["N", 0.1132, 0.8351, 0.9106], ["O", 0.9048, 0.2429, 0.7394], ["O", 0.6711, 0.8397, 0.9617], ["O", 0.3668, 0.0264, 0.6963], ["N", 0.5966, 0.5762, 0.8126], ["O", 0.0812, 0.4697, 0.6935], ["Al", 0.1279, 0.7202, 0.7367], ["O", 0.5351, 0.0315, 0.6482], ["O", 0.465, 0.8214, 0.699], ["N", 0.1714, 0.6033, 0.9112], ["O", 0.1716, 0.8211, 0.6472], ["O", 0.7551, 0.8723, 0.8226], ["O", 0.6174, 0.7927, 0.6482], ["Al", 0.026, 0.3304, 0.6654], ["Al", 0.2727, 0.9201, 0.782], ["Al", 0.4914, 0.3144, 0.8989], ["O", 0.6914, 0.1266, 0.6944], ["Al", 0.0001, 0.8476, 0.9423], ["O", 0.787, 0.2292, 0.8549], ["Al", 0.687, 0.5228, 0.6642], ["Al", 0.9392, 0.2754, 0.8299], ["Si", 0.4726, 0.0278, 0.8953], ["Al", 0.3674, 0.6853, 0.8941], ["Al", 0.079, 0.4333, 0.9343]]}, "structure_after_r2scan": {"lattice_angstrom": [[9.228, 5.328, 0.0], [-9.228, 5.328, 0.0], [0.0, 0.0, 44.892]], "sites_fractional": [["Si", 0.0012, 0.4984, 0.6083], ["Si", 0.1684, 0.8325, 0.6105], ["Si", 0.9987, 0.0003, 0.6131], ["Si", 0.1729, 0.3327, 0.6107], ["Si", 0.3307, 0.6656, 0.6107], ["Si", 0.3344, 0.1681, 0.6108], ["Si", 0.5044, 0.4992, 0.6091], ["Si", 0.6587, 0.8241, 0.6126], ["Si", 0.5055, 0.0033, 0.611], ["Si", 0.6695, 0.3403, 0.6113], ["Si", 0.8375, 0.6683, 0.6098], ["Si", 0.8402, 0.1717, 0.6083], ["C", 0.1675, 0.6671, 0.596], ["C", 0.3366, 0.0007, 0.598], ["C", 0.1655, 0.1632, 0.5966], ["C", 0.3378, 0.5029, 0.5968], ["C", 0.4982, 0.8334, 0.5975], ["C", 0.5012, 0.3328, 0.5957], ["C", 0.669, 0.6669, 0.5961], ["C", 0.83, 0.9966, 0.5987], ["C", 0.6699, 0.1702, 0.5969], ["C", 0.8363, 0.5013, 0.5956], ["C", 0.0036, 0.8371, 0.5975], ["C", 0.0061, 0.3344, 0.5951], ["Si", 0.1669, 0.6669, 0.5541], ["Si", 0.3339, 0.0002, 0.5549], ["Si", 0.1659, 0.1654, 0.5548], ["Si", 0.3342, 0.5006, 0.5545], ["Si", 0.4995, 0.8332, 0.5548], ["Si", 0.5003, 0.3332, 0.5542], ["Si", 0.6668, 0.6667, 0.5544], ["Si", 0.8325, 0.9986, 0.5552], ["Si", 0.6669, 0.1676, 0.5545], ["Si", 0.8334, 0.4999, 0.5541], ["Si", 0.0009, 0.8346, 0.5549], ["Si", 0.0015, 0.3334, 0.5538], ["C", 0.1667, 0.5, 0.5405], ["C", 0.3333, 0.8333, 0.5405], ["C", 0.1667, 1.0, 0.5405], ["C", 0.3333, 0.3333, 0.5405], ["C", 0.5, 0.6667, 0.5405], ["C", 0.5, 0.1667, 0.5405], ["C", 0.6667, 0.5, 0.5405], ["C", 0.8333, 0.8333, 0.5405], ["C", 0.6667, 1.0, 0.5405], ["C", 0.8333, 0.3333, 0.5405], ["C", 0.0, 0.6667, 0.5405], ["C", 0.0, 0.1667, 0.5405], ["Si", 0.1667, 0.5, 0.4983], ["Si", 0.3333, 0.8333, 0.4983], ["Si", 0.1667, 1.0, 0.4983], ["Si", 0.3333, 0.3333, 0.4983], ["Si", 0.5, 0.6667, 0.4983], ["Si", 0.5, 0.1667, 0.4983], ["Si", 0.6667, 0.5, 0.4983], ["Si", 0.8333, 0.8333, 0.4983], ["Si", 0.6667, 1.0, 0.4983], ["Si", 0.8333, 0.3333, 0.4983], ["Si", 0.0, 0.6667, 0.4983], ["Si", 0.0, 0.1667, 0.4983], ["C", 0.1667, 0.6667, 0.4842], ["C", 0.3333, 0.0, 0.4842], ["C", 0.1667, 0.1667, 0.4842], ["C", 0.3333, 0.5, 0.4842], ["C", 0.5, 0.8333, 0.4842], ["C", 0.5, 0.3333, 0.4842], ["C", 0.6667, 0.6667, 0.4842], ["C", 0.8333, 0.0, 0.4842], ["C", 0.6667, 0.1667, 0.4842], ["C", 0.8333, 0.5, 0.4842], ["C", 0.0, 0.8333, 0.4842], ["C", 0.0, 0.3333, 0.4842], ["Si", 0.1667, 0.6667, 0.4422], ["Si", 0.3333, 0.0, 0.4422], ["Si", 0.1667, 0.1667, 0.4422], ["Si", 0.3333, 0.5, 0.4422], ["Si", 0.5, 0.8333, 0.4422], ["Si", 0.5, 0.3333, 0.4422], ["Si", 0.6667, 0.6667, 0.4422], ["Si", 0.8333, 0.0, 0.4422], ["Si", 0.6667, 0.1667, 0.4422], ["Si", 0.8333, 0.5, 0.4422], ["Si", 0.0, 0.8333, 0.4422], ["Si", 0.0, 0.3333, 0.4422], ["C", 1.0, 0.5, 0.4283], ["C", 0.1667, 0.8333, 0.4283], ["C", 0.0, 0.0, 0.4283], ["C", 0.1667, 0.3333, 0.4283], ["C", 0.3333, 0.6667, 0.4283], ["C", 0.3333, 0.1667, 0.4283], ["C", 0.5, 0.5, 0.4283], ["C", 0.6667, 0.8333, 0.4283], ["C", 0.5, 1.0, 0.4283], ["C", 0.6667, 0.3333, 0.4283], ["C", 0.8333, 0.6667, 0.4283], ["C", 0.8333, 0.1667, 0.4283], ["Si", 1.0, 0.5, 0.3861], ["Si", 0.1667, 0.8333, 0.3861], ["Si", 0.0, 0.0, 0.3861], ["Si", 0.1667, 0.3333, 0.3861], ["Si", 0.3333, 0.6667, 0.3861], ["Si", 0.3333, 0.1667, 0.3861], ["Si", 0.5, 0.5, 0.3861], ["Si", 0.6667, 0.8333, 0.3861], ["Si", 0.5, 1.0, 0.3861], ["Si", 0.6667, 0.3333, 0.3861], ["Si", 0.8333, 0.6667, 0.3861], ["Si", 0.8333, 0.1667, 0.3861], ["C", 0.1667, 0.6667, 0.372], ["C", 0.3333, 0.0, 0.372], ["C", 0.1667, 0.1667, 0.372], ["C", 0.3333, 0.5, 0.372], ["C", 0.5, 0.8333, 0.372], ["C", 0.5, 0.3333, 0.372], ["C", 0.6667, 0.6667, 0.372], ["C", 0.8333, 0.0, 0.372], ["C", 0.6667, 0.1667, 0.372], ["C", 0.8333, 0.5, 0.372], ["C", 0.0, 0.8333, 0.372], ["C", 0.0, 0.3333, 0.372], ["H", 0.1667, 0.6667, 0.3482], ["H", 0.3333, 0.0, 0.3482], ["H", 0.1667, 0.1667, 0.3482], ["H", 0.3333, 0.5, 0.3482], ["H", 0.5, 0.8333, 0.3482], ["H", 0.5, 0.3333, 0.3482], ["H", 0.6667, 0.6667, 0.3482], ["H", 0.8333, 0.0, 0.3482], ["H", 0.6667, 0.1667, 0.3482], ["H", 0.8333, 0.5, 0.3482], ["H", 0.0, 0.8333, 0.3482], ["H", 0.0, 0.3333, 0.3482], ["Si", 0.9965, 0.4959, 0.9987], ["Si", 0.1654, 0.8332, 0.0012], ["Si", 0.9931, 0.9957, 0.0014], ["Si", 0.1609, 0.3262, 0.9971], ["Si", 0.3285, 0.668, 0.9989], ["Si", 0.3305, 0.1685, 0.9997], ["Si", 0.4978, 0.5022, 0.0005], ["Si", 0.6653, 0.8311, 0.9987], ["Si", 0.4991, 0.0006, 0.0015], ["Si", 0.6662, 0.3309, 0.0009], ["Si", 0.8368, 0.6646, 0.0004], ["Si", 0.8264, 0.1623, 0.001], ["C", 0.1615, 0.664, 0.0139], ["C", 0.3322, 0.0012, 0.0138], ["C", 0.1621, 0.1638, 0.0136], ["C", 0.3266, 0.4976, 0.0126], ["C", 0.4991, 0.8317, 0.0131], ["C", 0.4986, 0.3337, 0.0136], ["C", 0.6691, 0.6675, 0.0134], ["C", 0.8287, 0.9979, 0.0142], ["C", 0.6643, 0.1648, 0.0157], ["C", 0.8329, 0.4981, 0.0143], ["C", 0.9988, 0.833, 0.0145], ["C", 0.9972, 0.3299, 0.0125], ["Si", 0.1652, 0.6655, 0.0559], ["Si", 0.3332, 0.0005, 0.056], ["Si", 0.166, 0.1667, 0.0558], ["Si", 0.331, 0.499, 0.0552], ["Si", 0.5001, 0.8327, 0.0557], ["Si", 0.4997, 0.3332, 0.0558], ["Si", 0.6675, 0.6672, 0.0557], ["Si", 0.832, 0.9995, 0.0562], ["Si", 0.6664, 0.1663, 0.0568], ["Si", 0.8335, 0.4998, 0.0561], ["Si", 0.9997, 0.8331, 0.0564], ["Si", 0.0, 0.333, 0.0555], ["C", 0.1667, 0.5, 0.07], ["C", 0.3333, 0.8333, 0.07], ["C", 0.1667, 1.0, 0.07], ["C", 0.3333, 0.3333, 0.07], ["C", 0.5, 0.6667, 0.07], ["C", 0.5, 0.1667, 0.07], ["C", 0.6667, 0.5, 0.07], ["C", 0.8333, 0.8333, 0.07], ["C", 0.6667, 1.0, 0.07], ["C", 0.8333, 0.3333, 0.07], ["C", 0.0, 0.6667, 0.07], ["C", 0.0, 0.1667, 0.07], ["Si", 0.1667, 0.5, 0.1122], ["Si", 0.3333, 0.8333, 0.1122], ["Si", 0.1667, 1.0, 0.1122], ["Si", 0.3333, 0.3333, 0.1122], ["Si", 0.5, 0.6667, 0.1122], ["Si", 0.5, 0.1667, 0.1122], ["Si", 0.6667, 0.5, 0.1122], ["Si", 0.8333, 0.8333, 0.1122], ["Si", 0.6667, 1.0, 0.1122], ["Si", 0.8333, 0.3333, 0.1122], ["Si", 0.0, 0.6667, 0.1122], ["Si", 0.0, 0.1667, 0.1122], ["C", 0.1667, 0.6667, 0.1262], ["C", 0.3333, 0.0, 0.1262], ["C", 0.1667, 0.1667, 0.1262], ["C", 0.3333, 0.5, 0.1262], ["C", 0.5, 0.8333, 0.1262], ["C", 0.5, 0.3333, 0.1262], ["C", 0.6667, 0.6667, 0.1262], ["C", 0.8333, 0.0, 0.1262], ["C", 0.6667, 0.1667, 0.1262], ["C", 0.8333, 0.5, 0.1262], ["C", 0.0, 0.8333, 0.1262], ["C", 0.0, 0.3333, 0.1262], ["Si", 0.1667, 0.6667, 0.1683], ["Si", 0.3333, 0.0, 0.1683], ["Si", 0.1667, 0.1667, 0.1683], ["Si", 0.3333, 0.5, 0.1683], ["Si", 0.5, 0.8333, 0.1683], ["Si", 0.5, 0.3333, 0.1683], ["Si", 0.6667, 0.6667, 0.1683], ["Si", 0.8333, 0.0, 0.1683], ["Si", 0.6667, 0.1667, 0.1683], ["Si", 0.8333, 0.5, 0.1683], ["Si", 0.0, 0.8333, 0.1683], ["Si", 0.0, 0.3333, 0.1683], ["C", 1.0, 0.5, 0.1822], ["C", 0.1667, 0.8333, 0.1822], ["C", 0.0, 0.0, 0.1822], ["C", 0.1667, 0.3333, 0.1822], ["C", 0.3333, 0.6667, 0.1822], ["C", 0.3333, 0.1667, 0.1822], ["C", 0.5, 0.5, 0.1822], ["C", 0.6667, 0.8333, 0.1822], ["C", 0.5, 1.0, 0.1822], ["C", 0.6667, 0.3333, 0.1822], ["C", 0.8333, 0.6667, 0.1822], ["C", 0.8333, 0.1667, 0.1822], ["Si", 1.0, 0.5, 0.2243], ["Si", 0.1667, 0.8333, 0.2243], ["Si", 0.0, 0.0, 0.2243], ["Si", 0.1667, 0.3333, 0.2243], ["Si", 0.3333, 0.6667, 0.2243], ["Si", 0.3333, 0.1667, 0.2243], ["Si", 0.5, 0.5, 0.2243], ["Si", 0.6667, 0.8333, 0.2243], ["Si", 0.5, 1.0, 0.2243], ["Si", 0.6667, 0.3333, 0.2243], ["Si", 0.8333, 0.6667, 0.2243], ["Si", 0.8333, 0.1667, 0.2243], ["C", 0.1667, 0.6667, 0.2384], ["C", 0.3333, 0.0, 0.2384], ["C", 0.1667, 0.1667, 0.2384], ["C", 0.3333, 0.5, 0.2384], ["C", 0.5, 0.8333, 0.2384], ["C", 0.5, 0.3333, 0.2384], ["C", 0.6667, 0.6667, 0.2384], ["C", 0.8333, 0.0, 0.2384], ["C", 0.6667, 0.1667, 0.2384], ["C", 0.8333, 0.5, 0.2384], ["C", 0.0, 0.8333, 0.2384], ["C", 0.0, 0.3333, 0.2384], ["H", 0.1667, 0.6667, 0.2622], ["H", 0.3333, 0.0, 0.2622], ["H", 0.1667, 0.1667, 0.2622], ["H", 0.3333, 0.5, 0.2622], ["H", 0.5, 0.8333, 0.2622], ["H", 0.5, 0.3333, 0.2622], ["H", 0.6667, 0.6667, 0.2622], ["H", 0.8333, 0.0, 0.2622], ["H", 0.6667, 0.1667, 0.2622], ["H", 0.8333, 0.5, 0.2622], ["H", 0.0, 0.8333, 0.2622], ["H", 0.0, 0.3333, 0.2622], ["O", 0.098, 0.3627, 0.8528], ["Si", 0.5239, 0.1723, 0.7768], ["O", 0.3168, 0.8294, 0.7497], ["N", 0.4071, 0.8528, 0.9084], ["N", 0.6393, 0.1539, 0.9123], ["Al", 0.5083, 0.5148, 0.9283], ["N", 0.6505, 0.4781, 0.9173], ["Al", 0.2608, 0.7765, 0.9372], ["N", 0.129, 0.0158, 0.7004], ["O", 0.9089, 0.5609, 0.9068], ["Al", 0.082, 0.3958, 0.7298], ["O", 0.368, 0.5745, 0.8636], ["O", 0.9873, 0.4823, 0.9612], ["N", 0.8271, 0.9306, 0.7073], ["Al", 0.3422, 0.334, 0.6642], ["Al", 0.5129, 0.382, 0.8283], ["Al", 0.5071, 0.8808, 0.758], ["N", 0.1395, 0.2995, 0.957], ["O", 0.5222, 0.7382, 0.7693], ["Al", 0.3129, 0.1213, 0.7181], ["O", 0.0773, 0.6785, 0.8582], ["N", 0.5326, 0.2404, 0.8107], ["Si", 0.9293, 0.8024, 0.7735], ["Si", 0.7576, 0.7031, 0.8275], ["O", 0.481, 0.9993, 0.7851], ["N", 0.1838, 0.3348, 0.6482], ["Al", 0.6084, 0.2003, 0.8437], ["Si", 0.3819, 0.433, 0.7228], ["Al", 0.6984, 0.2014, 0.6597], ["O", 0.9576, 0.3802, 0.7994], ["Al", 0.1896, 0.9054, 0.6816], ["O", 0.3156, 0.6851, 0.9635], ["Si", 0.7026, 0.8288, 0.9266], ["O", 0.3856, 0.1349, 0.7542], ["Al", 0.5731, 0.6136, 0.7757], ["O", 0.1983, 0.9852, 0.804], ["O", 0.9172, 0.7429, 0.8087], ["N", 0.6773, 0.3504, 0.6498], ["O", 0.9728, 0.1744, 0.6919], ["O", 0.7016, 0.5948, 0.6986], ["O", 0.1354, 0.7303, 0.6985], ["O", 0.4031, 0.5334, 0.6937], ["O", 0.4998, 0.4828, 0.7483], ["O", 0.8542, 0.205, 0.6451], ["O", 0.317, 0.6636, 0.6488], ["O", 0.3166, 0.3201, 0.834], ["Si", 0.8026, 0.0781, 0.7176], ["Al", 0.1112, 0.8207, 0.8326], ["Al", 0.8016, 0.4911, 0.9425], ["O", 0.2571, 0.5132, 0.808], ["Si", 0.9862, 0.0237, 0.6865], ["N", 0.1513, 0.9809, 0.8583], ["Si", 0.183, 0.9961, 0.8947], ["O", 0.3359, 0.1805, 0.6467], ["Al", 0.8256, 0.2424, 0.773], ["O", 0.5701, 0.3304, 0.8629], ["O", 0.1766, 0.7368, 0.8035], ["O", 0.9684, 0.9761, 0.9647], ["O", 0.5097, 0.4854, 0.6466], ["O", 0.1624, 0.8384, 0.9644], ["O", 0.769, 0.7075, 0.7575], ["O", 0.681, 0.2586, 0.7615], ["Al", 0.4724, 0.6933, 0.6724], ["Al", 0.9665, 0.1163, 0.9355], ["O", 0.2226, 0.3667, 0.7366], ["O", 0.8316, 0.6608, 0.6454], ["Al", 0.1287, 0.5522, 0.7939], ["O", 0.7876, 0.9956, 0.9127], ["N", 0.3623, 0.3502, 0.9126], ["O", 0.5148, 0.0234, 0.965], ["O", 0.0165, 0.4922, 0.6448], ["Al", 0.7974, 0.1646, 0.8934], ["O", 0.9586, 0.2637, 0.914], ["Si", 0.2619, 0.4498, 0.8405], ["O", 0.3725, 0.096, 0.9012], ["Si", 0.8799, 0.0061, 0.8046], ["O", 0.8026, 0.1451, 0.9635], ["N", 0.6866, 0.3218, 0.9634], ["O", 0.3214, 0.1807, 0.9635], ["Si", 0.0771, 0.662, 0.8936], ["N", 0.1152, 0.0754, 0.9193], ["O", 0.5116, 0.0322, 0.8603], ["Al", 0.7532, 0.7442, 0.7191], ["O", 0.9838, 0.9943, 0.6499], ["O", 0.0994, 0.5424, 0.7531], ["O", 0.3794, 0.2981, 0.7025], ["O", 0.0217, 0.1237, 0.8237], ["O", 0.8286, 0.784, 0.9194], ["O", 0.8677, 0.6633, 0.9638], ["Al", 0.1891, 0.1159, 0.8297], ["O", 0.6767, 0.0079, 0.7435], ["Al", 0.7853, 0.6255, 0.8958], ["Al", 0.5076, 0.9773, 0.6882], ["Si", 0.6582, 0.1617, 0.9501], ["O", 0.5493, 0.693, 0.9126], ["O", 0.9435, 0.9622, 0.776], ["O", 0.7933, 0.6824, 0.8607], ["Si", 0.247, 0.2335, 0.9374], ["O", 0.496, 0.5204, 0.9656], ["O", 0.0497, 0.7908, 0.7547], ["O", 0.8123, 0.1117, 0.7999], ["Al", 0.1456, 0.6234, 0.6691], ["N", 0.121, 0.8258, 0.9108], ["O", 0.9127, 0.2358, 0.7395], ["O", 0.6728, 0.8346, 0.9618], ["O", 0.3717, 0.0166, 0.6964], ["N", 0.6091, 0.5661, 0.8127], ["O", 0.0845, 0.4623, 0.6939], ["Al", 0.1425, 0.7114, 0.7371], ["O", 0.5382, 0.0273, 0.6483], ["O", 0.4754, 0.8126, 0.6988], ["N", 0.1765, 0.5938, 0.9111], ["O", 0.1719, 0.8155, 0.6473], ["O", 0.7688, 0.8624, 0.8228], ["O", 0.6194, 0.7876, 0.6478], ["Al", 0.0279, 0.3246, 0.6654], ["Al", 0.282, 0.9063, 0.7827], ["Al", 0.5027, 0.3065, 0.8997], ["O", 0.6953, 0.1202, 0.6946], ["Al", 0.0108, 0.8531, 0.9418], ["O", 0.7949, 0.2172, 0.8552], ["Al", 0.6882, 0.5194, 0.6642], ["Al", 0.948, 0.2629, 0.8302], ["Si", 0.4786, 0.0184, 0.8954], ["Al", 0.3721, 0.6763, 0.8945], ["Al", 0.0815, 0.4256, 0.9345]]}, "definitions": "The barrier for holes is the channel's valence edge less the insulator's, and that for electrons is the insulator's conduction edge less the channel's. By our own rule, the glass's valence edge passes over one filled level for every 20 anions, which in oxides usually puts it 0.2 to 0.7 eV under the highest, and with nitrogen can put it further. Its conduction edge passes over up to as many empty levels that are spread over fewer than ten atoms.", "run_times": ["r²SCAN and HSE06 on the channel's crystal (8 atoms): 8 s on 16 vCPUs (Intel Xeon).", "melt, quench and vibrations of the glass with PET-MAD, 6 runs (125 atoms): 2,406 to 3,298 s each on 4 vCPUs (AMD EPYC).", "r²SCAN relaxation of the glass in the DFT code, 6 runs (125 atoms): 117 to 375 s each on 16 vCPUs (AMD EPYC, Intel Xeon).", "levels of the glass in the DFT code, once with HSE06 and twice with dielectric-dependent PBE0, 6 runs (125 atoms): 243 to 320 s each on 16 vCPUs (AMD EPYC, Intel Xeon).", "melt and quench of the insulator on the channel with PET-MAD, 10 runs (294 atoms): 1,476 to 3,070 s each on 16 vCPUs (AMD EPYC).", "r²SCAN relaxation of the stack in the DFT code, 10 runs (390 atoms): 144 to 233 s each on 16 vCPUs (AMD EPYC, Intel Xeon)."]}